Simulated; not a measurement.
{"formula": "RhPd5Au6", "space_group": "Immm", "property": "orbital make-up of the electronic states", "method": {"name": "r²SCAN, with Löwdin's projections of the states", "program": "our DFT code", "known_error": "In our tests on 61 crystals, our DFT code and VASP agreed within 0.05 eV on a centre and 1 point on a share nine times in ten, but another choice of orbitals often changes a share by 10 to 60% of itself, and typically moves a centre by 0.1 eV, or by 0.3 for an early metal's d and 0.7 for a metal's p."}, "notes": ["Our DFT code projects the states on free atoms' orbitals, made orthogonal by Löwdin's method, and our own script averages over energy, so counts and shares are approximate.", "A shell's centre is the mean energy of the middle 80% of its filled states, over all its element's atoms, and its marks are the means around their 10% and 90% points. Its count includes its share of the bonds, so a formally empty shell has one too.", "Energies are from the Fermi level, and states are counted down to −12 eV. A shell may have gaps between its marks, so its centre is a mean and needn't be a level. Weight in a distant band can pull a mark far out, and the centre too.", "Densities of states are of both spins, and are converged to about 5%, except beside narrow peaks and in dips. Those at the Fermi level are averaged over about 0.1 eV, so beside a steep edge they take in its tail.", "The rest of the states lies in shells that aren't named, such as most elements' outer s, or in no orbital, as between the atoms. Most metals' empty p shells aren't projected on, so their neighbours' counts and shares take in part of that weight.", "These states are calculated without spin–orbit coupling, which would split Au 5d.", "The remaining notes are on the crystal's structure and ground state.", "The magnetic orders were compared without spin–orbit coupling, which is strong on Rh, and can change which is lowest.", "r²SCAN can give a metal moments that are too large, or that the real one lacks, and can choose the wrong order."], "values": {"filled_shells": {"Rh 4d": {"electrons_per_atom": 8.3, "centre_eV": -1.92, "lower_mark_eV": -5.0, "upper_mark_eV": -0.3}, "Pd 4d": {"electrons_per_atom": 9.4, "centre_eV": -2.12, "lower_mark_eV": -4.9, "upper_mark_eV": -0.5}, "Au 5d": {"electrons_per_atom": 9.7, "centre_eV": -4.13, "lower_mark_eV": -5.8, "upper_mark_eV": -1.5}}, "states_at_the_fermi_level_per_eV_per_atom": 0.73, "mean_states_per_eV_per_atom_in_ranges_from_the_fermi_level": {"−1.5 to 0 eV": 1.67, "−0.3 to 0 eV": 0.89, "0 to 0.3 eV": 0.58, "0 to 1.5 eV": 0.35}, "shares_at_the_fermi_level_percent": {"Pd 4d": 41, "Rh 4d": 30, "Au 5d": 15, "the rest": 14}, "states_at_the_fermi_level_per_eV_per_atom_of_its_element": {"Rh 4d": 2.6, "Pd 4d": 0.72, "Au 5d": 0.23}}, "structure": {"cell": {"a": 4.023, "b": 7.936, "c": 12.092}, "sites": [["Rh", "2a", 0, 0, 0], ["Pd", "2d", 0.5, 0, 0.5], ["Pd", "4i", 0, 0, 0.333], ["Pd", "4j", 0.5, 0, 0.1645], ["Au", "4h", 0, 0.2497, 0.5], ["Au", "8l", 0, 0.2496, 0.1664]], "relaxed_in": "r²SCAN", "starting_structure": "a calculated one from the Alexandria database"}, "ground_state": {"method": "r²SCAN", "program": "our DFT code", "energy_above_hull_meV_per_atom": 74, "magnetic_order": "ferromagnetic"}, "notes_on_the_results": {"notes": ["Within 1.5 eV of the Fermi level the density of states, per eV and atom and averaged over about 0.1 eV, is highest (2.07) at −1.20 eV. Within 1.5 eV of the Fermi level it is lowest (0.22) at the upper end of that range."]}, "run_times": {"this_property": ["Our DFT code, r²SCAN single point with density of states (12 atoms, 10×10×10 k-mesh, 18×18×18 k-mesh for the density of states, spin-polarised): 4.8 min on 16 vCPUs (Intel Xeon)."]}}